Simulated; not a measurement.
{"formula": "Sc5Co2As", "space_group": "I4/mcm", "property": "Bader charges", "method": {"name": "r²SCAN, with Bader's analysis of the density", "program": "our DFT code", "known_error": "In our tests on over 100 crystals, our DFT code's and VASP's mean charges of an element differed by 0.01 e in the median, and by about 0.3 e at most, in perchlorates, where our DFT code's match a calculation with all the electrons."}, "notes": ["A Bader charge is not an oxidation state: in a salt it's usually smaller, and in an alloy it also counts how the atoms share the space.", "Our own script averages the atoms' charges, and gives any maximum of the density on a bond between two like atoms of a non-metal or metalloid to those atoms.", "Electrons between the atoms, as in an electride, count as an atom's unless the density has a maximum there.", "The remaining notes are on the crystal's structure and ground state.", "r²SCAN puts the magnetic metals Cr, Fe and Co too low in energy beside many of their compounds, so one that has been made can seem unstable, most of all where that element is among its competing phases.", "r²SCAN can give a metal moments that are too large, or that the real one lacks, and can choose the wrong order."], "values": {"mean_charges_e": {"Sc": 1.3, "Co": -2.12, "As": -2.27}, "mean_basin_volumes_Å3": {"Sc": 13.4, "Co": 25.1, "As": 32.9}}, "structure": {"cell": {"a": 6.683, "c": 13.447}, "sites": [["Sc", "4c", 0, 0, 0], ["Sc", "16l", 0.1679, 0.6679, 0.1429], ["Co", "8h", 0.3808, 0.8808, 0], ["As", "4a", 0, 0, 0.25]], "relaxed_in": "r²SCAN", "starting_structure": "a calculated one from the Alexandria database"}, "ground_state": {"method": "r²SCAN", "program": "our DFT code", "energy_above_hull_meV_per_atom": 64, "magnetic_order": "antiferromagnetic"}, "run_times": {"this_property": ["Our DFT code, r²SCAN single point with Bader charges (32 atoms, 144 k-points, spin-polarised): 2.1 min on 16 vCPUs (AMD EPYC)."]}}